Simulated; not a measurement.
{"formula": "VWMo2", "space_group": "Fm-3m", "property": "electron–phonon coupling and superconductivity", "method": {"name": "Harmonic phonons and their coupling to the electrons by linear response in PBEsol, with spin–orbit coupling, and then the isotropic Eliashberg equations, with an assumed μ* of 0.13, the conventional value (arXiv:cond-mat/9604124), which we take at the phonons' root mean square energy", "program": "dft", "known_error": "In our tests on 11 heavy superconductors it gave 0.4 to 3.4 times the measured transition temperatures, and typically 0.8 times."}, "notes": ["The mesh of phonons stands for a supercell 13 Å wide. The electrons' smearing of 0.4 eV, with which the phonons were calculated, can hide a weak charge-density wave. For the sums over the Fermi surface, the phonons and their coupling were interpolated onto a much denser mesh.", "A transition temperature of zero means that none was found down to 0.1 K.", "It's in PBEsol since we don't run r²SCAN's linear response with spin–orbit coupling."], "caution": "Some of these results are doubtful; see the notes after them.", "values": {"electron_phonon_coupling_lambda": 0.24, "lambda_by_the_element_that_moves": {"V": 0.06, "W": 0.06, "Mo": 0.12}, "three_lowest_branches_share_of_lambda_percent": 25, "most_strongly_coupled_share_of_the_zone_that_gives_half_of_lambda_percent": 38, "superconducting_temperature_K": 0.0, "superconducting_temperature_at_other_mu_star_K": {"0.10": 0, "0.16": 0}, "superconducting_temperature_anisotropic_K": 0.0, "sommerfeld_coefficient_with_phonon_enhancement_mJ_per_K2_per_mol_of_formula_units": 5.7, "states_of_both_spins_at_fermi_level_per_eV_per_atom": 0.49, "plasma_energy_eV": 7.4, "root_mean_square_fermi_speed_1e6_m_per_s": 0.8, "coupling_weighted_logarithmic_mean_phonon_energy_meV": 24, "coupling_weighted_root_mean_square_phonon_energy_meV": 26, "lambda_times_mean_square_phonon_energy_meV2": 170, "phonon_energy_below_which_half_of_lambda_lies_meV": 27, "highest_phonon_energy_meV": 36}, "structure": {"cell": {"a": 6.227}, "sites": [["V", "4a", 0, 0, 0], ["W", "4b", 0.5, 0.5, 0.5], ["Mo", "8c", 0.25, 0.25, 0.25]], "relaxed_in": "r²SCAN", "starting_structure": "a calculated one from the Open Quantum Materials Database"}, "ground_state": {"method": "r²SCAN", "program": "dft", "energy_above_hull_meV_per_atom": 0, "magnetic_order": "none"}, "notes_on_the_results": {"notes": ["The values aren't for the structure given, but for the one to which it relaxes again in PBEsol without spin–orbit coupling, where its volume is 1.9% smaller.", "With an eighth of the points on the mesh for the Fermi surface, λ comes out within 1%. The full mesh's density of states is within 3% of the converged one. The phonons' own mesh wasn't refined. The phonons were calculated directly at none of the wavevectors that would double the primitive cell, so an instability there could be missed."]}, "run_times": {"this_property": ["PBEsol single point (4 atoms, 5×5×5 k-mesh): 3 s on 4 vCPUs (Intel Xeon).", "PBEsol relaxation, 2 runs (4 atoms, 4 steps): 6 s (9×9×9 k-mesh) and 10 s (15×15×15 k-mesh) on 4 vCPUs (Intel Xeon).", "PBEsol+SOC DFPT electron–phonon coupling with its ground state, Boltzmann resistivity and Eliashberg equations (4 atoms, 9×9×9 k-mesh, 3×3×3 q-mesh, 22×22×22 fine k- and q-mesh): 12 min on 60 vCPUs (AMD EPYC).", "Together these used 12 vCPU-hours."]}}